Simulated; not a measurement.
{"formula": "ScHfZr4Si4", "space_group": "P4/m", "property": "magnetic ground state among collinear orders", "method": {"name": "r²SCAN", "program": "dft", "known_error": "On metals with no moment on V to Ni or in an f shell in our tests, it told rightly whether a magnet has a net moment or is an antiferromagnet in 4 of 7, gave moments to 7 of 18 that have no magnetic order, and made weak magnets' moments several times too large. Its competing phases and elements may have used one too. Put on one zero, their energies agreed within 0.13 meV per atom in nine of ten, but about one magnetic run in fifty ended in another state."}, "notes": ["The moments are spins alone, and a site's is that within a sphere whose radius is about 0.4 of its atom's shortest bond.", "The values with spin–orbit coupling rest on a further run, with no atom moved and the spins started along c. All the others leave it out.", "The polarisation is averaged over about 0.1 eV."], "caution": "Some of these results are doubtful; see the notes after them.", "values": {"magnetic_order": "ferromagnetic", "kind_of_order_is_decided_in_this_method": true, "net_moment_μB_per_formula_unit": 1.19, "magnetisation_T": 0.074, "site_moments_μB": {"Sc": 0.22, "Hf": 0.04, "Zr": 0.08}, "spin_polarisation_at_fermi_level_percent": 12, "with_spin_orbit": {"sizes_of_spin_moments_μB": {"Sc": 0.22}, "net_spin_moment_μB_per_formula_unit": 1.23}, "without_it_on_the_same_k_points": {"sizes_of_spin_moments_μB": {"Sc": 0.22}, "net_spin_moment_μB_per_formula_unit": 1.24}, "list_of_orders": [{"order": "parallel spins", "energy_meV_per_magnetic_atom": 0}, {"order": "no moments", "energy_meV_per_magnetic_atom": 21}]}, "structure": {"cell": {"a": 7.068, "c": 3.733}, "sites": [["Sc", "1a", 0, 0, 0], ["Hf", "1c", 0.5, 0.5, 0], ["Zr", "4k", 0.1748, 0.3309, 0.5], ["Si", "4j", 0.1238, 0.6228, 0]], "relaxed_in": "r²SCAN", "starting_structure": "a calculated one, made by putting other elements into a structure from the Materials Project or the Crystallography Open Database and relaxing it with the learned potential PET-OMat"}, "ground_state": {"method": "r²SCAN", "program": "dft", "energy_above_hull_meV_per_atom": 9}, "notes_on_the_results": {"notes": ["By their coarse meshes of k-points, the list's energies can be several meV off.", "DFT often gives a metal weak moments that the real one lacks, so this one's may not be real.", "This is the lowest state found from nine collinear starts. The list's distances and energies, per Sc, are from rougher runs with fewer k-points, on the structure relaxed from parallel spins. With the full k-points, and relaxed only where that promised a gain, the best other state lies 26 meV per Sc higher. Most of the moment lies outside the spheres of the atoms that count as magnetic, so these energies aren't couplings between those atoms' spins."]}}